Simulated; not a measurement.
{"formula": "Ca2Ce3NpN6", "space_group": "C2/m", "property": "relaxed structure and formation energy", "method": {"name": "r²SCAN", "program": "dft", "known_error": "On compounds of Pa to Cm in our tests, with or without rVV10, it missed over 50 measured formation enthalpies by 0.07 to 0.08 eV per atom and 147 volumes by 2.2% on average."}, "notes": ["A learned potential took the relaxation's first steps, and DFT finished it. No distortion of lower symmetry was looked for, except any that an order of spins or orbitals brings, so the crystal may be unstable against one.", "The values with spin–orbit coupling rest on a further run, with no atom moved and the spins started along c. All the others leave it out. With Pa to Cm we haven't tested the coupling's effect on the formation energy against measurement, and it can differ much between functionals and between programs.", "The hull is built from a list of measured and predicted phases of these elements, in the same method. Most of those were relaxed by a learned potential and then loosely by DFT, which in a few left the potential's cell as it was.", "In our tests the cohesive energies of Th to Cm missed by up to 1 eV per atom.", "The states at the Fermi level are averaged over about 0.1 eV.", "A label such as Ce1 counts that element's sites, in the structure's order.", "The formation energy is relative to fcc Ca, fcc Ce, α-Np and N₂ molecules.", "Our list of phases has no other structure of this formula, so none was compared.", "r²SCAN leaves the 4f electron of trivalent Ce at the Fermi level, which can make an insulator a metal. A partly filled 4f shell has several states in r²SCAN, and a calculation can end in one that is up to 0.1 eV per atom above the lowest.", "A partly filled 5f shell has several states in r²SCAN, and a calculation can end in one that is up to 0.1 eV per atom above the lowest, with another gap and another ranking of the magnetic orders. In our tests, r²SCAN's volumes for metals with moments on uranium, plutonium or americium ran from 6% too small to 15% too large.", "The moments on neptunium are the spins alone, without the orbital moment, which opposes the spin and is usually as large or larger. The real moments on neptunium, and their order, may be quite different, and in many such metals they vanish.", "Neptunium has no stable isotope, so this crystal is radioactive.", "DFT can miss strong correlation in the 5f bands of neptunium, so the real states at the Fermi level may be quite different.", "r²SCAN can give a metal moments that are too large, or that the real one lacks, and can choose the wrong order.", "The moment on Ce is the spin alone, without the orbital moment, which opposes the spin and is usually larger."], "values": {"formation_energy_eV_per_atom": -1.568, "energy_above_hull_meV_per_atom": 15, "cohesive_energy_eV_per_atom": 5.67, "band_gap_eV": 0.0, "states_at_fermi_level_per_eV_per_atom": 0.53, "unenhanced_sommerfeld_coefficient_mJ_per_K2_per_mol_of_atoms": 1.26, "density_g_per_cm3": 7.18, "volume_Å3_per_atom": 15.83, "magnetic_order": "ferromagnetic", "kind_of_order_is_decided_in_this_method": true, "net_moment_μB_per_formula_unit": 4.95, "formation_energy_with_spin_orbit_eV_per_atom": -1.574, "band_gap_with_spin_orbit_eV": 0.0, "states_at_fermi_level_with_spin_orbit_per_eV_per_atom": 0.54, "dimensions_of_bonding": 3, "is_polar": false, "nearest_neighbours_Å": {"Np–N": 2.4, "Ce–N": 2.44, "Ca–N": 2.59}, "neighbours": {"Ca": "6 N at 2.59 Å [CaN₆ octahedron, angles 85 to 94°]", "Ce1": "6 N (4 at 2.44 and 2 at 2.61 Å), 4 Ca at 3.54 Å, 6 Ce (2 at 3.54 and 4 at 3.56 Å) and 2 Np at 3.55 Å [CeN₆ octahedron, angles 85 to 95°]", "Ce2": "6 N (4 at 2.44 and 2 at 2.62 Å), 4 Ca (2 at 3.54 and 2 at 3.55 Å), 6 Ce at 3.54 to 3.57 Å and 2 Np at 3.55 Å [CeN₆ octahedron, angles 85 to 94°]", "Np": "6 N (4 at 2.40 and 2 at 2.41 Å), 6 Ce at 3.55 Å and 6 Ca at 3.56 Å [NpN₆ octahedron, angles 86 to 94°]", "N1": "1 Np at 2.41 Å, 3 Ce (2 at 2.44 and 1 at 2.61 Å) and 2 Ca at 2.59 Å", "N2": "1 Np at 2.40 Å, 3 Ce (2 at 2.44 and 1 at 2.62 Å) and 2 Ca at 2.59 Å"}, "shortest_distances_of_other_pairs_Å": {"Ca–Ca": 3.54}, "lowest_mixture_of_other_formulas": [{"formula": "CeN", "space_group": "Fm-3m", "share_of_atoms": 0.5, "formation_energy_eV_per_atom": -1.7, "structure_is_from": "the Materials Project"}, {"formula": "Ca2NpN3", "space_group": "C2/m", "share_of_atoms": 0.5, "formation_energy_eV_per_atom": -1.465, "structure_is_by_analogy": true}], "energy_above_that_mixture_meV_per_atom": 15}, "structure": {"cell": {"a": 6.163, "b": 10.662, "c": 6.133, "beta": 109.5}, "sites": [["Ca", "4g", 0, 0.1662, 0], ["Ce", "2c", 0, 0, 0.5], ["Ce", "4h", 0, 0.3324, 0.5], ["Np", "2b", 0, 0.5, 0], ["N", "4i", 0.2756, 0, 0.2561], ["N", "8j", 0.2385, 0.3458, 0.2534]], "relaxed_in": "r²SCAN", "before_relaxation": {"source": "a calculated one from the Alexandria database", "space_group": "C2/m", "cell": {"a": 6.139, "b": 10.605, "c": 6.116, "beta": 109.47}, "sites": [["Ca", "4g", 0, 0.1663, 0], ["Ce", "2c", 0, 0, 0.5], ["Ce", "4h", 0, 0.3318, 0.5], ["Np", "2b", 0, 0.5, 0], ["N", "4i", 0.2805, 0, 0.2534], ["N", "8j", 0.2325, 0.3496, 0.2463]]}}, "notes_on_the_results": {"notes": ["Through its 6 N, Ca shares edges with 3 Ca, 6 Ce and 3 Np, and corners with 6 Ce. Through its 6 N, each Ce shares edges with 4 Ca, 6 Ce and 2 Np, and corners with 4 Ca and 2 Np. Through its 6 N, Np shares edges with 6 Ca and 6 Ce, and corners with 6 Ce."]}, "run_times": {"relaxation_and_ground_state": ["The learned potential PET-OMat, first guess at the structure, which DFT may not use (12 atoms): 10 s on 4 vCPUs (AMD EPYC).", "r²SCAN single point (12 atoms, 60 k-points, spin-polarised): 82 s on 4 vCPUs (Intel Xeon).", "r²SCAN single point, 22 runs: from 18 s (12 atoms, 294 k-points, light settings) to 4.5 min (24 atoms, 144 k-points, spin-polarised, light settings) on 16 vCPUs, summing to 42 min.", "r²SCAN single point (24 atoms, 256 k-points, spin-polarised): 34 min on 32 vCPUs (Intel Xeon).", "r²SCAN relaxation, 2 runs (spin-polarised): 4.3 min (12 atoms, 6×6×6 k-mesh, 8 steps) and 14 min (24 atoms, 256 k-points, 4 steps) on 16 vCPUs (Intel Xeon).", "r²SCAN single point, with its SCF unconverged (24 atoms, 256 k-points, spin-polarised): 21 min on 16 vCPUs (Intel Xeon).", "r²SCAN single point with band energies, 3 runs (12 atoms, 8×8×8 k-mesh, spin-polarised): from 54 s (bands at 17 k-points) to 87 s (bands at 30 k-points) on 16 vCPUs (AMD EPYC), summing to 3.5 min.", "r²SCAN single point with density of states (12 atoms, 5×5×5 k-mesh, 10×10×10 k-mesh for the density of states, spin-polarised): 67 s on 16 vCPUs (Intel Xeon).", "r²SCAN+SOC single point with density of states (12 atoms, 5×5×5 k-mesh, 10×10×10 k-mesh for the density of states): 3.2 min on 16 vCPUs (AMD EPYC).", "Together these used 42 vCPU-hours."]}}